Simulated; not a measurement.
{"material": "Ba(110) on W₂B(101) (CuAl₂ structure)", "family": "metal films on borides", "design": {"metal": "Ba(110)", "substrate": "W2B(101)"}, "interface": "Ba(110) on W₂B(101) (CuAl₂ structure)", "metal_structure": "bcc", "model": "A clean film on a clean face, at 0 K. It is strained to a common cell with at least six of its atoms to a layer, and never to a smaller one or a multiple of that, even where the two lattices match, so it usually meets the face at many different sites. The work of adhesion is the work to part them, or twice the metal's surface energy if that is less. The contact angle follows from it by the Young–Dupré equation.", "method": "r²SCAN+rVV10 with PAW at 450 eV, in the DFT code. The learned potential PET-MAD searched for the face's reconstruction and the film's placing, and DFT relaxed the lowest that it found, with the ceramic's lower half held and the film's outer layers rigid. There is no dipole correction. Each material's crystal and surface energy, and an insulator's band edges, were calculated once beforehand, and aren't among this design's timed runs.", "check_against_measurements": {"summary": "The work of adhesion was compared with published wetting, mostly read at second hand (Samsonov 1973, Passerone 2006 and 2007, and others). Nearly all is of liquid drops, whose works were divided by 0.78, the median ratio of the liquids' measured tensions to the calculated surface energies. On 18 pairs, changes were 1.21 J/m² off, against 1.36 for predicting none. All 18 were calculated to wet fully, though 13 were measured at over 90°, perhaps on oxidised faces. Each value is then twice the metal's surface energy, whatever the substrate. With one disputed pair, Cu on TiB₂, the method is no better than predicting no change. The height is unchecked. Those pairs are all on TiB₂, ZrB₂ and HfB₂, so the other borides are unchecked, as are films of Sb, Bi and compounds.", "properties": {"work of adhesion": {"bar": "missed, with an error in a change of 1.21 J/m² where at most 0.45 was allowed, and 55% of signs right where 80% were needed", "least_change_taken_as_resolved": "1.3 J/m²"}}}, "caution": "Some of these results are doubtful; see the notes after them.", "work_of_adhesion_J_per_m2": 0.8, "work_to_part_J_per_m2": 2.29, "work_to_part_before_sides_relax_J_per_m2": 2.59, "work_to_part_by_PET_MAD_J_per_m2": 1.82, "given_back_as_sides_relax_J_per_m2": {"film": 0.21, "ceramic": 0.09}, "contact_angle_degrees": 0, "metal_surface_energy_J_per_m2": 0.4, "ceramic_surface_energy_mean_of_both_faces_J_per_m2": 3.9, "first_layer_above_highest_ceramic_atom_angstrom": 2.36, "first_layer_to_nearest_ceramic_atom": {"Ba–W": {"least_angstrom": 3.11, "mean_angstrom": 3.31, "film_atoms": 8, "film_atoms_near_the_least": 8, "near_means_within_angstrom": 0.35}, "Ba–B": {"least_angstrom": 2.92, "mean_angstrom": 3.02, "film_atoms": 8, "film_atoms_near_the_least": 7, "near_means_within_angstrom": 0.35}}, "in_the_top_angstrom_of_a_cell_of_the_bare_face": "2 W and 1 B", "area_angstrom2": 141.9, "film_principal_strains": [0.0533, -0.0507], "angle_as_laid_between_film_shortest_in_plane_bond_and_face_shortest_repeat_degrees": 29.1, "k_mesh": [3, 2, 1], "crystals": ["W₂B is indexed in I4/mcm, with a = 5.551 Å, c = 4.748 Å, as DFT relaxed it. It started from the Crystallography Open Database's entry 1511333, which PET-MAD relaxed first."], "structure_relaxed_by_PET_MAD": {"cell_angstrom": [[2.13, 8.839, 0.0], [-14.99, 4.42, 0.0], [0.0, 0.0, 33.66]], "elements": ["W", "W", "W", "W", "W", "W", "W", "B", "B", "B", "B", "B", "B", "B", "W", "W", "W", "W", "W", "W", "W", "W", "W", "W", "W", "W", "W", "W", "B", "B", "B", "B", "B", "B", "B", "W", "W", "W", "W", "W", "W", "W", "W", "W", "W", "W", "W", "W", "W", "B", "B", "B", "B", "B", "B", "B", "W", "W", "W", "W", "W", "W", "W", "W", "W", "W", "W", "W", "W", "W", "B", "B", "B", "B", "B", "B", "B", "W", "W", "W", "W", "W", "W", "W", "W", "W", "W", "W", "W", "W", "W", "B", "B", "B", "B", "B", "B", "B", "W", "W", "W", "W", "W", "W", "W", "W", "W", "W", "W", "W", "W", "W", "B", "B", "B", "B", "B", "B", "B", "W", "W", "W", "W", "W", "W", "W", "Ba", "Ba", "Ba", "Ba", "Ba", "Ba", "Ba", "Ba", "Ba", "Ba", "Ba", "Ba", "Ba", "Ba", "Ba", "Ba", "Ba", "Ba", "Ba", "Ba", "Ba", "Ba", "Ba", "Ba", "Ba", "Ba", "Ba", "Ba", "Ba", "Ba", "Ba", "Ba"], "positions_angstrom": [[-7.896, 8.253, 5.5], [-11.255, 3.834, 5.5], [-3.309, 8.253, 5.5], [-6.668, 3.834, 5.5], [-12.484, 8.253, 5.5], [1.278, 8.253, 5.5], [-2.08, 3.834, 5.5], [-10.113, 7.701, 5.567], [-11.342, 12.121, 5.567], [-5.526, 7.701, 5.567], [-8.884, 3.282, 5.567], [0.29, 3.282, 5.567], [-0.939, 7.701, 5.567], [-4.297, 3.282, 5.567], [-9.034, 5.588, 5.92], [-10.263, 10.007, 5.92], [-4.447, 5.588, 5.92], [-5.675, 10.007, 5.92], [-13.621, 5.588, 5.92], [0.141, 5.588, 5.92], [-3.218, 1.168, 5.92], [-6.728, 6.293, 7.037], [-7.956, 10.713, 7.037], [-2.14, 6.293, 7.037], [-5.499, 1.873, 7.037], [-11.315, 6.293, 7.037], [-12.544, 10.713, 7.037], [-0.912, 1.873, 7.037], [-11.368, 8.662, 7.468], [-12.597, 13.082, 7.468], [-6.781, 8.662, 7.468], [-10.139, 4.243, 7.468], [-0.965, 4.243, 7.468], [-2.193, 8.662, 7.468], [-5.552, 4.243, 7.468], [-9.063, 8.066, 7.722], [-10.292, 12.485, 7.722], [-4.476, 8.066, 7.722], [-7.834, 3.646, 7.722], [-13.65, 8.066, 7.722], [0.112, 8.066, 7.722], [-3.247, 3.646, 7.722], [-9.05, 5.702, 8.917], [-10.279, 10.122, 8.917], [-4.463, 5.702, 8.917], [-5.691, 10.122, 8.917], [-13.637, 5.702, 8.917], [0.125, 5.702, 8.917], [-3.234, 1.282, 8.917], [-6.758, 5.136, 9.205], [-7.987, 9.555, 9.205], [-2.171, 5.136, 9.205], [-3.4, 9.555, 9.205], [-11.346, 5.136, 9.205], [-12.574, 9.555, 9.205], [-0.942, 0.716, 9.205], [-6.834, 7.495, 9.494], [-10.193, 3.076, 9.494], [-2.247, 7.495, 9.494], [-5.606, 3.076, 9.494], [-11.422, 7.495, 9.494], [-12.65, 11.915, 9.494], [-1.018, 3.076, 9.494], [-9.137, 8.097, 10.748], [-12.496, 3.684, 10.747], [-4.547, 8.098, 10.748], [-7.906, 3.678, 10.745], [-13.723, 8.11, 10.754], [0.038, 8.1, 10.758], [-3.314, 3.684, 10.749], [-7.933, 6.012, 10.964], [-9.165, 10.434, 10.966], [-3.344, 6.016, 10.97], [-4.575, 10.433, 10.965], [-12.534, 6.025, 10.984], [1.234, 6.018, 10.992], [-2.122, 1.608, 10.986], [-10.248, 5.5, 11.325], [-11.477, 9.917, 11.332], [-5.656, 5.497, 11.327], [-6.887, 9.914, 11.326], [0.155, 1.072, 11.338], [-1.071, 5.495, 11.335], [-2.3, 9.914, 11.327], [-6.953, 7.542, 12.504], [-10.304, 3.124, 12.496], [-2.361, 7.544, 12.512], [-5.719, 3.126, 12.501], [-11.534, 7.55, 12.51], [-12.765, 11.958, 12.522], [-1.112, 3.128, 12.532], [-9.319, 7.025, 12.918], [-10.538, 11.45, 12.904], [-4.726, 7.03, 12.914], [-8.083, 2.608, 12.908], [-13.861, 7.022, 12.881], [-0.136, 7.015, 12.942], [-3.491, 2.61, 12.895], [-8.038, 4.964, 13.147], [-9.265, 9.379, 13.147], [-3.446, 4.968, 13.157], [-4.678, 9.387, 13.149], [-12.602, 4.966, 13.153], [1.139, 4.96, 13.203], [-0.104, 9.389, 13.152], [-10.348, 5.517, 14.392], [-11.56, 9.94, 14.392], [-5.772, 5.526, 14.379], [-6.996, 9.938, 14.38], [0.084, 1.114, 14.362], [-1.186, 5.517, 14.426], [-2.414, 9.955, 14.385], [-10.298, 7.813, 14.456], [-11.496, 12.248, 14.478], [-5.704, 7.824, 14.458], [-9.054, 3.396, 14.453], [0.089, 3.451, 14.647], [-1.123, 7.83, 14.473], [-4.485, 3.418, 14.484], [-7.973, 7.347, 14.786], [-9.184, 11.731, 14.776], [-3.403, 7.352, 14.798], [-6.737, 2.922, 14.78], [-12.584, 7.33, 14.822], [1.2, 7.466, 14.823], [-2.182, 2.938, 14.788], [-5.333, 8.874, 17.119], [-6.311, 13.187, 17.1], [-10.549, 13.054, 17.184], [-7.714, 17.416, 17.2], [-13.225, 15.4, 17.476], [-13.808, 9.758, 17.11], [-16.789, 17.805, 17.126], [-16.206, 12.905, 17.288], [-3.682, 11.726, 20.961], [-4.732, 7.35, 21.161], [-7.094, 14.273, 21.182], [-8.104, 9.933, 21.002], [-10.629, 16.22, 21.002], [-11.766, 11.8, 21.064], [-14.091, 18.526, 21.052], [-15.123, 14.114, 21.328], [-5.913, 10.768, 24.618], [-4.848, 15.187, 24.618], [-9.394, 12.977, 24.618], [-8.329, 17.397, 24.618], [-12.875, 15.187, 24.618], [-13.94, 10.768, 24.618], [-16.357, 17.397, 24.618], [-17.422, 12.977, 24.618], [-3.64, 11.872, 28.16], [-4.704, 7.453, 28.16], [-7.121, 14.082, 28.16], [-8.186, 9.663, 28.16], [-10.602, 16.292, 28.16], [-11.667, 11.872, 28.16], [-14.084, 18.502, 28.16], [-15.148, 14.082, 28.16]]}, "structure_relaxed_by_DFT": {"cell_angstrom": [[2.13, 8.839, 0.0], [-14.99, 4.42, 0.0], [0.0, 0.0, 33.66]], "elements": ["W", "W", "W", "W", "W", "W", "W", "B", "B", "B", "B", "B", "B", "B", "W", "W", "W", "W", "W", "W", "W", "W", "W", "W", "W", "W", "W", "W", "B", "B", "B", "B", "B", "B", "B", "W", "W", "W", "W", "W", "W", "W", "W", "W", "W", "W", "W", "W", "W", "B", "B", "B", "B", "B", "B", "B", "W", "W", "W", "W", "W", "W", "W", "W", "W", "W", "W", "W", "W", "W", "B", "B", "B", "B", "B", "B", "B", "W", "W", "W", "W", "W", "W", "W", "W", "W", "W", "W", "W", "W", "W", "B", "B", "B", "B", "B", "B", "B", "W", "W", "W", "W", "W", "W", "W", "W", "W", "W", "W", "W", "W", "W", "B", "B", "B", "B", "B", "B", "B", "W", "W", "W", "W", "W", "W", "W", "Ba", "Ba", "Ba", "Ba", "Ba", "Ba", "Ba", "Ba", "Ba", "Ba", "Ba", "Ba", "Ba", "Ba", "Ba", "Ba", "Ba", "Ba", "Ba", "Ba", "Ba", "Ba", "Ba", "Ba", "Ba", "Ba", "Ba", "Ba", "Ba", "Ba", "Ba", "Ba"], "positions_angstrom": [[-7.896, 8.253, 5.5], [-11.255, 3.834, 5.5], [-3.309, 8.253, 5.5], [-6.668, 3.834, 5.5], [-12.484, 8.253, 5.5], [1.278, 8.253, 5.5], [-2.08, 3.834, 5.5], [-10.113, 7.701, 5.567], [-11.342, 12.121, 5.567], [-5.526, 7.701, 5.567], [-8.884, 3.282, 5.567], [0.29, 3.282, 5.567], [-0.939, 7.701, 5.567], [-4.297, 3.282, 5.567], [-9.034, 5.588, 5.92], [-10.263, 10.007, 5.92], [-4.447, 5.588, 5.92], [-5.675, 10.007, 5.92], [-13.621, 5.588, 5.92], [0.141, 5.588, 5.92], [-3.218, 1.168, 5.92], [-6.728, 6.293, 7.037], [-7.956, 10.713, 7.037], [-2.14, 6.293, 7.037], [-5.499, 1.873, 7.037], [-11.315, 6.293, 7.037], [-12.544, 10.713, 7.037], [-0.912, 1.873, 7.037], [-11.368, 8.662, 7.468], [-12.597, 13.082, 7.468], [-6.781, 8.662, 7.468], [-10.139, 4.243, 7.468], [-0.965, 4.243, 7.468], [-2.193, 8.662, 7.468], [-5.552, 4.243, 7.468], [-9.063, 8.066, 7.722], [-10.292, 12.485, 7.722], [-4.476, 8.066, 7.722], [-7.834, 3.646, 7.722], [-13.65, 8.066, 7.722], [0.112, 8.066, 7.722], [-3.247, 3.646, 7.722], [-9.05, 5.702, 8.917], [-10.279, 10.122, 8.917], [-4.463, 5.702, 8.917], [-5.691, 10.122, 8.917], [-13.637, 5.702, 8.917], [0.125, 5.702, 8.917], [-3.234, 1.282, 8.917], [-6.758, 5.136, 9.205], [-7.987, 9.555, 9.205], [-2.171, 5.136, 9.205], [-3.4, 9.555, 9.205], [-11.346, 5.136, 9.205], [-12.574, 9.555, 9.205], [-0.942, 0.716, 9.205], [-6.834, 7.495, 9.494], [-10.193, 3.076, 9.494], [-2.247, 7.495, 9.494], [-5.606, 3.076, 9.494], [-11.422, 7.495, 9.494], [-12.65, 11.915, 9.494], [-1.018, 3.076, 9.494], [-9.137, 8.109, 10.738], [-12.495, 3.692, 10.738], [-4.548, 8.11, 10.736], [-7.907, 3.693, 10.735], [-13.723, 8.118, 10.748], [0.042, 8.112, 10.745], [-3.314, 3.698, 10.74], [-7.944, 6.016, 10.964], [-9.174, 10.437, 10.965], [-3.358, 6.02, 10.974], [-4.588, 10.438, 10.966], [-12.541, 6.026, 10.979], [1.226, 6.019, 10.978], [-2.13, 1.606, 10.976], [-10.257, 5.525, 11.315], [-11.482, 9.937, 11.318], [-5.669, 5.519, 11.313], [-6.897, 9.938, 11.312], [0.15, 1.093, 11.319], [-1.081, 5.514, 11.324], [-2.312, 9.936, 11.311], [-6.958, 7.551, 12.474], [-10.311, 3.134, 12.474], [-2.365, 7.552, 12.486], [-5.728, 3.133, 12.476], [-11.545, 7.553, 12.492], [-12.77, 11.96, 12.491], [-1.116, 3.134, 12.503], [-9.303, 7.042, 12.908], [-10.526, 11.468, 12.9], [-4.704, 7.04, 12.893], [-8.065, 2.621, 12.897], [-13.856, 7.047, 12.896], [-0.127, 7.036, 12.927], [-3.48, 2.616, 12.873], [-8.037, 4.971, 13.137], [-9.266, 9.389, 13.136], [-3.431, 4.965, 13.153], [-4.67, 9.389, 13.133], [-12.596, 4.967, 13.145], [1.14, 4.98, 13.176], [-0.094, 9.401, 13.136], [-10.341, 5.523, 14.365], [-11.562, 9.934, 14.369], [-5.772, 5.534, 14.343], [-6.992, 9.945, 14.34], [0.093, 1.097, 14.329], [-1.177, 5.527, 14.406], [-2.41, 9.966, 14.358], [-10.317, 7.812, 14.439], [-11.521, 12.234, 14.444], [-5.725, 7.826, 14.445], [-9.072, 3.396, 14.445], [0.084, 3.412, 14.558], [-1.138, 7.826, 14.452], [-4.512, 3.418, 14.46], [-7.966, 7.388, 14.77], [-9.186, 11.776, 14.764], [-3.408, 7.404, 14.773], [-6.74, 2.973, 14.769], [-12.585, 7.4, 14.823], [1.183, 7.521, 14.806], [-2.208, 2.974, 14.76], [-5.404, 9.039, 17.112], [-6.467, 13.383, 17.108], [-10.786, 13.218, 17.12], [-7.766, 17.59, 17.18], [-13.404, 15.515, 17.454], [-13.903, 9.807, 17.072], [-16.963, 17.849, 17.132], [-16.248, 12.967, 17.276], [-3.71, 11.761, 20.913], [-4.807, 7.397, 21.094], [-7.088, 14.25, 21.146], [-8.202, 9.911, 20.981], [-10.617, 16.312, 20.903], [-11.803, 11.91, 20.999], [-14.124, 18.561, 20.989], [-15.158, 14.162, 21.194], [-5.921, 10.784, 24.576], [-4.856, 15.203, 24.576], [-9.402, 12.993, 24.576], [-8.338, 17.413, 24.576], [-12.884, 15.203, 24.576], [-13.949, 10.784, 24.576], [-16.365, 17.413, 24.576], [-17.43, 12.993, 24.576], [-3.648, 11.888, 28.118], [-4.713, 7.469, 28.118], [-7.129, 14.098, 28.118], [-8.194, 9.678, 28.118], [-10.611, 16.308, 28.118], [-11.676, 11.888, 28.118], [-14.092, 18.518, 28.118], [-15.157, 14.098, 28.118]]}, "work_of_adhesion_is_capped": "The calculated work to part is larger than the metal's own work of cohesion, so the work of adhesion is the latter. The work to part is the interface's, and a margin of under about 0.1 J/m² doesn't settle which would break first.", "notes_on_the_results": {"warnings": ["The first layer's atoms have moved sideways against one another by 1.3 Å in rms, so that layer has turned or rearranged under the rest of the film, and the results are for that structure. In PET-MAD this placing takes 1.82 J/m² to part, against a median of 1.82 for all 16."]}, "run_times": ["search of a film's placings with PET-MAD (158 atoms): 178 s on 16 vCPUs (AMD EPYC).", "r²SCAN+rVV10 relaxation of a slab, 5 runs (32 to 158 atoms): 39 to 1,308 s each on 16 vCPUs (Intel Xeon)."]}